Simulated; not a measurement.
{"formula": "BeSiAs2", "space_group": "I-42d", "property": "pair of antisites", "of": {"defect": "Be and Si on each other's sites", "charge": 0}, "method": {"name": "r²SCAN supercell, relaxed in a fixed cell", "program": "dft", "known_error": "It wasn't checked against measurement; in our tests larger cells changed it by up to 0.52 eV, and may change it by more where the two atoms aren't neighbours or leave their sites."}, "notes": ["Two nearby atoms of unlike elements, from among As, Be and Si, were exchanged in a supercell of 64 atoms that repeats every 10.7 Å, and all atoms were relaxed in the fixed cell.", "Only the neutral defect was calculated, though in a crystal with a gap a charged one may cost less.", "The remaining notes are on the crystal's structure and ground state.", "The gap in r²SCAN is typically 20 to 30% too narrow, by our tests."], "values": {"energy_to_exchange_two_nearby_atoms_eV": 0.99}, "structure": {"cell": {"a": 5.334, "c": 10.646}, "sites": [["Be", "4a", 0, 0, 0], ["Si", "4b", 0, 0, 0.5], ["As", "8d", 0.2331, 0.25, 0.125]], "relaxed_in": "r²SCAN", "starting_structure": "a calculated one from the Materials Project"}, "ground_state": {"method": "r²SCAN", "program": "dft", "energy_above_hull_meV_per_atom": 0, "magnetic_order": "none"}, "notes_on_the_results": {"notes": ["The cheapest pair is Be–Si (3.77 Å), whose exchange takes 0.99 eV.", "The mean distance to the atoms that were nearest to each site goes from 2.26 to 2.37 Å with Si on Be's site (4 As) and from 2.36 to 2.25 Å with Be on Si's site (4 As).", "The crystal's gap in r²SCAN is 1.32 eV, and the swap leaves no level deep in it, and no free electrons or holes.", "A learned potential (PET-OMat) gave DFT its first guesses, and found no other low minimum by pushing the atoms around this pair, leaving aside any in which it goes back. Also relaxed: As–Si (2.36 Å), 0.94 eV higher. A further pair was relaxed only with that potential, which puts As–Be (2.26 Å) higher, though it can misrank them."]}, "run_times": {"this_property": ["The learned potential PET-OMat, relaxations of a supercell with an antisite pair (64 atoms, 3 defect positions): 20 s on 16 vCPUs (AMD EPYC).", "r²SCAN relaxation in a fixed cell, 3 runs (64 atoms, 9 k-points, 4 steps): 39 to 45 s each on 16 vCPUs (AMD EPYC), summing to 2.1 min.", "r²SCAN single point, 5 runs: from 4 s (8 atoms, 128 k-points) to 2.8 min (64 atoms, 9 k-points, spin-polarised) on 4 vCPUs, summing to 7.2 min.", "r²SCAN single point, 2 runs (64 atoms): 47 s (16 k-points) and 73 s (9 k-points, spin-polarised) on 16 vCPUs.", "Together these used 1.7 vCPU-hours.", "Its runs, timed or not, include those on the perfect crystal."]}}